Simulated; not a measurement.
{"formula": "Ba2Ca2BiAsO", "space_group": "I4mm", "property": "infrared spectrum", "method": {"name": "r²SCAN+rVV10, from the harmonic vibrations at Γ and the Born charges, with the response to a field in r²SCAN", "program": "dft", "known_error": "In our tests of r²SCAN on 200 measured infrared and Raman lines of 41 crystals, half of the frequencies were within 1.6% and nine in ten within 7%, soft ones worst, but no intensity was compared with a measurement."}, "notes": ["By symmetry, the optical modes are B1, seen in Raman spectra alone; and 5A1 + 6E, seen in both Raman and infrared spectra.", "Only a few kinds of bond are examined in naming a mode's motion, so it may also stretch others.", "The lines are at their harmonic, transverse frequencies. Stability away from Γ wasn't calculated. Intensities are areas, averaged over directions and for a mole of the formula as it's written. A relative one has the largest as 100, and is null where symmetry forbids the line. Brackets give the direction of the field that is absorbed. Only the main shares of the kinetic energy are given.", "The remaining notes are on the crystal's structure and ground state.", "The ground state's two gaps alone don't show whether spin–orbit coupling has inverted the bands.", "Without spin–orbit coupling, the gap in r²SCAN+rVV10 of a compound of Pb, Bi or Po can be far wider than the real one, as it is in PbTe and Bi₂Te₃.", "With spin–orbit coupling a gap in r²SCAN+rVV10 is usually too narrow, unless the bands are inverted, so it needn't be nearer the real one than the gap without."], "caution": "Some of these results are doubtful; see the notes after them.", "values": {"infrared_active_lines": 11, "strongest_line_cm-1": 277, "its_intensity_km_per_mol": 1564, "total_intensity_km_per_mol": 3472, "highest_polar_longitudinal_frequency_cm-1": 344, "lines": [{"frequency_cm-1": 58, "symmetry": "E (⊥ c)", "relative_intensity": 1, "raman_active": true, "kinetic_energy": "Ba 59%, Bi 31%"}, {"frequency_cm-1": 68, "symmetry": "A1 (∥ c)", "relative_intensity": 9, "raman_active": true, "kinetic_energy": "Ba 76%"}, {"frequency_cm-1": 93, "symmetry": "E (⊥ c)", "relative_intensity": 18, "raman_active": true, "kinetic_energy": "Ba 42%, As 39%, Ca 17%"}, {"frequency_cm-1": 93, "symmetry": "A1 (∥ c)", "relative_intensity": 2, "raman_active": true, "kinetic_energy": "Ba 46%, Bi 46%"}, {"frequency_cm-1": 106, "symmetry": "E (⊥ c)", "relative_intensity": 2, "raman_active": true, "kinetic_energy": "Ba 57%, Bi 33%"}, {"frequency_cm-1": 128, "symmetry": "A1 (∥ c)", "relative_intensity": 9, "raman_active": true, "kinetic_energy": "As 73%, Ba 22%"}, {"frequency_cm-1": 129, "symmetry": "E (⊥ c)", "relative_intensity": 38, "raman_active": true, "kinetic_energy": "Ca 64%, As 30%"}, {"frequency_cm-1": 151, "symmetry": "B1", "relative_intensity": null, "raman_active": true, "kinetic_energy": "Ca 100%"}, {"frequency_cm-1": 167, "symmetry": "A1 (∥ c)", "relative_intensity": 0, "raman_active": true, "kinetic_energy": "Ca 52%, O 27%"}, {"frequency_cm-1": 228, "symmetry": "E (⊥ c)", "relative_intensity": 0, "raman_active": true, "kinetic_energy": "Ca 99%"}, {"frequency_cm-1": 277, "symmetry": "E (⊥ c)", "relative_intensity": 100, "raman_active": true, "kinetic_energy": "O 92%", "motion": "stretches Ca–O"}, {"frequency_cm-1": 303, "symmetry": "A1 (∥ c)", "relative_intensity": 43, "raman_active": true, "kinetic_energy": "O 66%, Ca 33%"}]}, "structure": {"cell": {"a": 4.805, "c": 17.483}, "sites": [["Ba", "2a", 0, 0, 0], ["Ba", "2a", 0, 0, 0.3368], ["Ca", "4b", 0, 0.5, 0.1577], ["Bi", "2a", 0, 0, 0.7905], ["As", "2a", 0, 0, 0.5391], ["O", "2a", 0, 0, 0.1545]], "relaxed_in": "r²SCAN+rVV10", "starting_structure": "a calculated one from the Open Quantum Materials Database"}, "ground_state": {"method": "r²SCAN+rVV10", "program": "dft", "energy_above_hull_meV_per_atom": 13, "magnetic_order": "none"}, "notes_on_the_results": {"notes": ["The Born charges, as means over directions and each element's atoms, are 2.60 for Ba, 2.25 for Ca, −3.11 for Bi, −3.42 for As and −3.16 for O.", "Spin–orbit coupling more than halves the gap in r²SCAN+rVV10, so these values, which leave it out, may be far off."]}, "run_times": {"this_property": ["r²SCAN+rVV10 finite-difference Γ-point phonons with their ground state (7 atoms, 243 k-points): 89 s on 16 vCPUs (AMD EPYC).", "r²SCAN DFPT permittivity and Born charges with their ground state (7 atoms, 243 k-points, further k-points of its own for the field's response): 57 s on 16 vCPUs (AMD EPYC).", "Together these used 39 vCPU-minutes."]}}